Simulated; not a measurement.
{"material": "amorphous Si₀.₈Sc₀.₂O₁.₉ on GaN", "family": "amorphous insulators on GaN and silicon carbide", "design": {"channel": "GaN", "host": "Si", "guest": "Sc", "share": 0.2, "nitrogen": 0}, "what": "one periodic stack of amorphous Si₀.₈Sc₀.₂O₁.₉ and GaN(0001), with two interfaces", "formula": "Ga120Sc8H18N120O85Si32", "method": "Quenched from the melt with the learned potential PET-MAD, and partly relaxed in r²SCAN with the channel's inner planes held. The barriers use this stack's line-up, HSE06 edges for the channel, and dielectric-dependent PBE0 edges for the vibrating glass. The channel is two mirrored halves, whose backs are capped with hydrogen and face each other across a gap.", "check_against_measurements": {"summary": "Barriers for holes were compared with 18 photoemission values from three groups, mostly of simple oxides on GaN. A change of insulator within one group's values was 0.63 eV off, against 1.03 eV for predicting no change, but among the metal oxides alone it was hardly better than predicting no change. Barriers for electrons failed the same check (1.6 eV off, no better than no change), and oxynitrides, the interface's own dipole and the other properties are unchecked.", "properties": {"barrier for holes": {"bar": "missed, with an error in a change of 0.63 eV, where 0.5 was allowed and predicting no change gives 1.03", "least_change_taken_as_resolved": "0.65 eV"}}, "failed": {"barrier for electrons": "an error in a change of 1.63 eV, against a bar of 0.50 and 1.60 for predicting no change"}}, "known_limit": "Against 12 measured cases on GaN and SiC, ten of this method's conduction edges were within about 0.8 eV, as often high as low. MgO's was about 3 eV too low, and that of an oxide of Al and Ti 1.5 eV too high. So a change in the barrier for electrons between insulators was no better than predicting none.", "caveats": ["By our own rule, a cell is partly crystallised if its cations' strongest Bragg peak is over half a perfect crystal's. Glassy ones have 0.15 to 0.4 of it, and some lie between.", "The hybrid's gaps of these glasses can miss those of real films by about 2 eV either way. Silica's is 9.9 eV against a measured 8.9 (Afanas'ev and Stesmans, 2000), and MgO's barriers on GaN are 2.3 eV for holes and 0.1 for electrons, against a measured 1.2 and 2.8 (Supardan and colleagues, 2019)."], "against_photoemission": "This very pair wasn't compared. In the check's SiO₂ on GaN, the barrier for holes is within 0.1 eV of the median of 2 series of measurements (whose values span 1.2 eV). This design may miss by another amount.", "quench_ps": 13.8, "partly_crystallised": false, "strongest_bragg_peak_of_the_cations": 0.233, "barriers_ev": {"electrons": 4.865, "holes": 1.034}, "r2scan_gap_at_one_k_point_ev": 0.984, "largest_force_left_ev_angstrom": 0.062, "structure_from_learned_potential": {"lattice_angstrom": [[9.567, 5.524, 0.0], [-9.567, 5.524, 0.0], [0.0, 0.0, 46.929]], "sites_fractional": [["Ga", 0.9963, 0.4925, 0.5968], ["Ga", 0.1617, 0.8209, 0.5999], ["Ga", 0.9988, 0.9916, 0.5974], ["Ga", 0.1637, 0.327, 0.5916], ["Ga", 0.335, 0.6609, 0.5974], ["Ga", 0.3301, 0.1554, 0.5983], ["Ga", 0.4997, 0.4916, 0.5982], ["Ga", 0.6685, 0.8277, 0.5927], ["Ga", 0.5016, 0.9936, 0.5992], ["Ga", 0.6654, 0.3286, 0.5968], ["Ga", 0.8291, 0.6589, 0.5976], ["Ga", 0.833, 0.1571, 0.5978], ["N", 0.168, 0.6594, 0.5846], ["N", 0.3315, 0.987, 0.5853], ["N", 0.1635, 0.1601, 0.5842], ["N", 0.333, 0.4931, 0.5846], ["N", 0.4986, 0.8279, 0.5836], ["N", 0.493, 0.3223, 0.5838], ["N", 0.6634, 0.6575, 0.5827], ["N", 0.8368, 0.9955, 0.5819], ["N", 0.6671, 0.1608, 0.5852], ["N", 0.833, 0.4957, 0.5832], ["N", 0.9996, 0.8261, 0.5848], ["N", 0.9969, 0.3261, 0.5837], ["Ga", 0.167, 0.6666, 0.5428], ["Ga", 0.3331, 0.9975, 0.5433], ["Ga", 0.1664, 0.1643, 0.5419], ["Ga", 0.3351, 0.5007, 0.542], ["Ga", 0.4993, 0.8335, 0.5421], ["Ga", 0.4988, 0.3317, 0.5426], ["Ga", 0.6667, 0.6649, 0.5417], ["Ga", 0.8347, 0.0004, 0.5414], ["Ga", 0.6664, 0.1657, 0.5429], ["Ga", 0.8332, 0.4998, 0.5422], ["Ga", 0.0001, 0.832, 0.5428], ["Ga", 0.9982, 0.3325, 0.5417], ["N", 0.0, 0.5, 0.5289], ["N", 0.1667, 0.8333, 0.5289], ["N", 0.0, 0.0, 0.5289], ["N", 0.1667, 0.3333, 0.5289], ["N", 0.3333, 0.6667, 0.5289], ["N", 0.3333, 0.1667, 0.5289], ["N", 0.5, 0.5, 0.5289], ["N", 0.6667, 0.8333, 0.5289], ["N", 0.5, 0.0, 0.5289], ["N", 0.6667, 0.3333, 0.5289], ["N", 0.8333, 0.6667, 0.5289], ["N", 0.8333, 0.1667, 0.5289], ["Ga", 0.0, 0.5, 0.4872], ["Ga", 0.1667, 0.8333, 0.4872], ["Ga", 0.0, 0.0, 0.4872], ["Ga", 0.1667, 0.3333, 0.4872], ["Ga", 0.3333, 0.6667, 0.4872], ["Ga", 0.3333, 0.1667, 0.4872], ["Ga", 0.5, 0.5, 0.4872], ["Ga", 0.6667, 0.8333, 0.4872], ["Ga", 0.5, 0.0, 0.4872], ["Ga", 0.6667, 0.3333, 0.4872], ["Ga", 0.8333, 0.6667, 0.4872], ["Ga", 0.8333, 0.1667, 0.4872], ["N", 0.1667, 0.6667, 0.4736], ["N", 0.3333, 1.0, 0.4736], ["N", 0.1667, 0.1667, 0.4736], ["N", 0.3333, 0.5, 0.4736], ["N", 0.5, 0.8333, 0.4736], ["N", 0.5, 0.3333, 0.4736], ["N", 0.6667, 0.6667, 0.4736], ["N", 0.8333, 1.0, 0.4736], ["N", 0.6667, 0.1667, 0.4736], ["N", 0.8333, 0.5, 0.4736], ["N", 0.0, 0.8333, 0.4736], ["N", 1.0, 0.3333, 0.4736], ["Ga", 0.1667, 0.6667, 0.4318], ["Ga", 0.3333, 1.0, 0.4318], ["Ga", 0.1667, 0.1667, 0.4318], ["Ga", 0.3333, 0.5, 0.4318], ["Ga", 0.5, 0.8333, 0.4318], ["Ga", 0.5, 0.3333, 0.4318], ["Ga", 0.6667, 0.6667, 0.4318], ["Ga", 0.8333, 1.0, 0.4318], ["Ga", 0.6667, 0.1667, 0.4318], ["Ga", 0.8333, 0.5, 0.4318], ["Ga", 0.0, 0.8333, 0.4318], ["Ga", 1.0, 0.3333, 0.4318], ["N", 0.0, 0.5, 0.4182], ["N", 0.1667, 0.8333, 0.4182], ["N", 0.0, 0.0, 0.4182], ["N", 0.1667, 0.3333, 0.4182], ["N", 0.3333, 0.6667, 0.4182], ["N", 0.3333, 0.1667, 0.4182], ["N", 0.5, 0.5, 0.4182], ["N", 0.6667, 0.8333, 0.4182], ["N", 0.5, 0.0, 0.4182], ["N", 0.6667, 0.3333, 0.4182], ["N", 0.8333, 0.6667, 0.4182], ["N", 0.8333, 0.1667, 0.4182], ["Ga", 0.0, 0.5, 0.3765], ["Ga", 0.1667, 0.8333, 0.3765], ["Ga", 0.0, 0.0, 0.3765], ["Ga", 0.1667, 0.3333, 0.3765], ["Ga", 0.3333, 0.6667, 0.3765], ["Ga", 0.3333, 0.1667, 0.3765], ["Ga", 0.5, 0.5, 0.3765], ["Ga", 0.6667, 0.8333, 0.3765], ["Ga", 0.5, 0.0, 0.3765], ["Ga", 0.6667, 0.3333, 0.3765], ["Ga", 0.8333, 0.6667, 0.3765], ["Ga", 0.8333, 0.1667, 0.3765], ["N", 0.1667, 0.6667, 0.3629], ["N", 0.3333, 1.0, 0.3629], ["N", 0.1667, 0.1667, 0.3629], ["N", 0.3333, 0.5, 0.3629], ["N", 0.5, 0.8333, 0.3629], ["N", 0.5, 0.3333, 0.3629], ["N", 0.6667, 0.6667, 0.3629], ["N", 0.8333, 1.0, 0.3629], ["N", 0.6667, 0.1667, 0.3629], ["N", 0.8333, 0.5, 0.3629], ["N", 0.0, 0.8333, 0.3629], ["N", 1.0, 0.3333, 0.3629], ["H", 0.3333, 1.0, 0.3411], ["H", 0.1667, 0.1667, 0.3411], ["H", 0.3333, 0.5, 0.3411], ["H", 0.5, 0.8333, 0.3411], ["H", 0.6667, 0.6667, 0.3411], ["H", 0.6667, 0.1667, 0.3411], ["H", 0.8333, 0.5, 0.3411], ["H", 0.0, 0.8333, 0.3411], ["H", 1.0, 0.3333, 0.3411], ["Ga", 0.9982, 0.4975, 0.9997], ["Ga", 0.1623, 0.8318, 0.9995], ["Ga", 0.9945, 0.0044, 0.0006], ["Ga", 0.1741, 0.3255, 0.0012], ["Ga", 0.3336, 0.671, 0.997], ["Ga", 0.3243, 0.1725, 0.0006], ["Ga", 0.497, 0.4992, 0.0062], ["Ga", 0.665, 0.8349, 0.9975], ["Ga", 0.5018, 0.0036, 0.997], ["Ga", 0.6644, 0.3407, 0.9998], ["Ga", 0.8325, 0.6729, 0.0011], ["Ga", 0.8344, 0.1668, 0.0012], ["N", 0.1652, 0.6647, 0.0126], ["N", 0.3341, 0.005, 0.0107], ["N", 0.1615, 0.1599, 0.0173], ["N", 0.3311, 0.5032, 0.0132], ["N", 0.4977, 0.836, 0.0125], ["N", 0.4945, 0.3314, 0.0148], ["N", 0.6602, 0.6682, 0.0145], ["N", 0.8267, 0.998, 0.0143], ["N", 0.6673, 0.1738, 0.0127], ["N", 0.8337, 0.5049, 0.0133], ["N", 0.0, 0.8393, 0.014], ["N", 0.006, 0.3319, 0.0129], ["Ga", 0.167, 0.6664, 0.0545], ["Ga", 0.3339, 0.0005, 0.0541], ["Ga", 0.166, 0.1653, 0.0571], ["Ga", 0.3318, 0.5012, 0.0556], ["Ga", 0.5, 0.8337, 0.0541], ["Ga", 0.4993, 0.3318, 0.0564], ["Ga", 0.667, 0.6687, 0.056], ["Ga", 0.8325, 0.9992, 0.0554], ["Ga", 0.6661, 0.167, 0.0547], ["Ga", 0.8337, 0.5009, 0.0551], ["Ga", 0.0009, 0.8351, 0.0553], ["Ga", 0.0009, 0.3329, 0.0551], ["N", 0.0, 0.5, 0.069], ["N", 0.1667, 0.8333, 0.069], ["N", 0.0, 0.0, 0.069], ["N", 0.1667, 0.3333, 0.069], ["N", 0.3333, 0.6667, 0.069], ["N", 0.3333, 0.1667, 0.069], ["N", 0.5, 0.5, 0.069], ["N", 0.6667, 0.8333, 0.069], ["N", 0.5, 0.0, 0.069], ["N", 0.6667, 0.3333, 0.069], ["N", 0.8333, 0.6667, 0.069], ["N", 0.8333, 0.1667, 0.069], ["Ga", 0.0, 0.5, 0.1107], ["Ga", 0.1667, 0.8333, 0.1107], ["Ga", 0.0, 0.0, 0.1107], ["Ga", 0.1667, 0.3333, 0.1107], ["Ga", 0.3333, 0.6667, 0.1107], ["Ga", 0.3333, 0.1667, 0.1107], ["Ga", 0.5, 0.5, 0.1107], ["Ga", 0.6667, 0.8333, 0.1107], ["Ga", 0.5, 0.0, 0.1107], ["Ga", 0.6667, 0.3333, 0.1107], ["Ga", 0.8333, 0.6667, 0.1107], ["Ga", 0.8333, 0.1667, 0.1107], ["N", 0.1667, 0.6667, 0.1243], ["N", 0.3333, 1.0, 0.1243], ["N", 0.1667, 0.1667, 0.1243], ["N", 0.3333, 0.5, 0.1243], ["N", 0.5, 0.8333, 0.1243], ["N", 0.5, 0.3333, 0.1243], ["N", 0.6667, 0.6667, 0.1243], ["N", 0.8333, 1.0, 0.1243], ["N", 0.6667, 0.1667, 0.1243], ["N", 0.8333, 0.5, 0.1243], ["N", 0.0, 0.8333, 0.1243], ["N", 1.0, 0.3333, 0.1243], ["Ga", 0.1667, 0.6667, 0.166], ["Ga", 0.3333, 1.0, 0.166], ["Ga", 0.1667, 0.1667, 0.166], ["Ga", 0.3333, 0.5, 0.166], ["Ga", 0.5, 0.8333, 0.166], ["Ga", 0.5, 0.3333, 0.166], ["Ga", 0.6667, 0.6667, 0.166], ["Ga", 0.8333, 1.0, 0.166], ["Ga", 0.6667, 0.1667, 0.166], ["Ga", 0.8333, 0.5, 0.166], ["Ga", 0.0, 0.8333, 0.166], ["Ga", 1.0, 0.3333, 0.166], ["N", 0.0, 0.5, 0.1797], ["N", 0.1667, 0.8333, 0.1797], ["N", 0.0, 0.0, 0.1797], ["N", 0.1667, 0.3333, 0.1797], ["N", 0.3333, 0.6667, 0.1797], ["N", 0.3333, 0.1667, 0.1797], ["N", 0.5, 0.5, 0.1797], ["N", 0.6667, 0.8333, 0.1797], ["N", 0.5, 0.0, 0.1797], ["N", 0.6667, 0.3333, 0.1797], ["N", 0.8333, 0.6667, 0.1797], ["N", 0.8333, 0.1667, 0.1797], ["Ga", 0.0, 0.5, 0.2214], ["Ga", 0.1667, 0.8333, 0.2214], ["Ga", 0.0, 0.0, 0.2214], ["Ga", 0.1667, 0.3333, 0.2214], ["Ga", 0.3333, 0.6667, 0.2214], ["Ga", 0.3333, 0.1667, 0.2214], ["Ga", 0.5, 0.5, 0.2214], ["Ga", 0.6667, 0.8333, 0.2214], ["Ga", 0.5, 0.0, 0.2214], ["Ga", 0.6667, 0.3333, 0.2214], ["Ga", 0.8333, 0.6667, 0.2214], ["Ga", 0.8333, 0.1667, 0.2214], ["N", 0.1667, 0.6667, 0.235], ["N", 0.3333, 1.0, 0.235], ["N", 0.1667, 0.1667, 0.235], ["N", 0.3333, 0.5, 0.235], ["N", 0.5, 0.8333, 0.235], ["N", 0.5, 0.3333, 0.235], ["N", 0.6667, 0.6667, 0.235], ["N", 0.8333, 1.0, 0.235], ["N", 0.6667, 0.1667, 0.235], ["N", 0.8333, 0.5, 0.235], ["N", 0.0, 0.8333, 0.235], ["N", 1.0, 0.3333, 0.235], ["H", 0.3333, 1.0, 0.2567], ["H", 0.1667, 0.1667, 0.2567], ["H", 0.3333, 0.5, 0.2567], ["H", 0.5, 0.8333, 0.2567], ["H", 0.6667, 0.6667, 0.2567], ["H", 0.6667, 0.1667, 0.2567], ["H", 0.8333, 0.5, 0.2567], ["H", 0.0, 0.8333, 0.2567], ["H", 1.0, 0.3333, 0.2567], ["O", 0.6074, 0.7261, 0.7419], ["Si", 0.178, 0.2845, 0.6867], ["O", 0.6244, 0.6123, 0.7934], ["O", 0.6912, 0.6735, 0.9162], ["O", 0.7634, 0.314, 0.8687], ["Si", 0.8872, 0.3117, 0.9415], ["O", 0.0449, 0.7036, 0.8779], ["Si", 0.161, 0.1688, 0.9493], ["O", 0.8373, 0.7275, 0.7012], ["O", 0.2251, 0.9072, 0.9108], ["Si", 0.2482, 0.3435, 0.7497], ["O", 0.7307, 0.8577, 0.8801], ["O", 0.3542, 0.6781, 0.9587], ["O", 0.9976, 0.4729, 0.6352], ["Si", 0.7254, 0.9999, 0.8795], ["Si", 0.8106, 0.5684, 0.7005], ["Si", 0.4051, 0.1623, 0.8171], ["O", 0.1248, 0.7912, 0.962], ["O", 0.981, 0.3011, 0.8143], ["Si", 0.9705, 0.6595, 0.8459], ["O", 0.2781, 0.294, 0.9703], ["O", 0.3987, 0.4725, 0.7591], ["O", 0.5069, 0.9768, 0.7506], ["Si", 0.3379, 0.6405, 0.9252], ["O", 0.5866, 0.9599, 0.8609], ["O", 0.7712, 0.9325, 0.6796], ["Sc", 0.8636, 0.0873, 0.8188], ["Si", 0.1477, 0.021, 0.7503], ["Si", 0.6472, 0.2667, 0.8918], ["O", 0.0943, 0.7464, 0.6373], ["Si", 0.297, 0.5717, 0.6667], ["O", 0.5985, 0.3732, 0.9053], ["O", 0.2266, 0.4073, 0.6616], ["O", 0.8513, 0.1216, 0.8611], ["Sc", 0.8087, 0.8712, 0.7244], ["O", 0.9574, 0.9509, 0.6371], ["O", 0.6256, 0.3847, 0.9641], ["O", 0.6595, 0.353, 0.6344], ["O", 0.5154, 0.9757, 0.6387], ["O", 0.7989, 0.6356, 0.6368], ["O", 0.4279, 0.1082, 0.6743], ["O", 0.5234, 0.4954, 0.6368], ["O", 0.6696, 0.4773, 0.6822], ["O", 0.8587, 0.1272, 0.6351], ["O", 0.8376, 0.5723, 0.9311], ["O", 0.2658, 0.9769, 0.7409], ["Si", 0.4673, 0.0019, 0.8628], ["Si", 0.1421, 0.3468, 0.9053], ["Sc", 0.9602, 0.3628, 0.8558], ["O", 0.9652, 0.9916, 0.8196], ["O", 0.9436, 0.4315, 0.7695], ["O", 0.1835, 0.5632, 0.7949], ["Si", 0.3699, 0.9798, 0.7661], ["O", 0.8132, 0.4971, 0.7298], ["Sc", 0.9741, 0.8088, 0.6654], ["O", 0.0538, 0.8051, 0.8276], ["O", 0.7055, 0.0395, 0.9126], ["O", 0.5499, 0.596, 0.8653], ["O", 0.935, 0.3549, 0.7147], ["O", 0.7325, 0.0573, 0.7866], ["O", 0.0141, 0.1011, 0.9664], ["O", 0.9523, 0.4389, 0.9628], ["Si", 0.2016, 0.7808, 0.89], ["Si", 0.5256, 0.6247, 0.771], ["O", 0.9876, 0.316, 0.9173], ["O", 0.5114, 0.1145, 0.8893], ["Si", 0.5361, 0.0555, 0.6707], ["O", 0.1519, 0.2113, 0.917], ["O", 0.1846, 0.6189, 0.6748], ["O", 0.0002, 0.5359, 0.8368], ["O", 0.4852, 0.7182, 0.908], ["Sc", 0.4654, 0.7855, 0.7249], ["O", 0.0063, 0.9694, 0.7318], ["Si", 0.6974, 0.4244, 0.9336], ["O", 0.2381, 0.0822, 0.8242], ["Si", 0.6681, 0.0104, 0.9463], ["O", 0.6924, 0.8511, 0.6314], ["O", 0.3198, 0.8597, 0.8658], ["O", 0.4955, 0.9144, 0.6899], ["Si", 0.6798, 0.0757, 0.7565], ["O", 0.2241, 0.3688, 0.7164], ["O", 0.2899, 0.6832, 0.7431], ["Sc", 0.845, 0.1708, 0.6975], ["O", 0.3029, 0.8399, 0.7858], ["O", 0.8067, 0.6056, 0.8452], ["O", 0.6929, 0.1695, 0.6763], ["O", 0.1197, 0.3339, 0.7679], ["O", 0.0161, 0.1738, 0.6831], ["Si", 0.0858, 0.953, 0.8145], ["O", 0.8047, 0.7322, 0.9673], ["Si", 0.0555, 0.409, 0.7878], ["Si", 0.0556, 0.6032, 0.6562], ["O", 0.4316, 0.6524, 0.6876], ["O", 0.1313, 0.3715, 0.8726], ["O", 0.9765, 0.8523, 0.9255], ["O", 0.2763, 0.2184, 0.6813], ["O", 0.809, 0.1632, 0.96], ["O", 0.2592, 0.0865, 0.6329], ["O", 0.1498, 0.9424, 0.6794], ["O", 0.2684, 0.4723, 0.9226], ["Si", 0.6577, 0.486, 0.6479], ["O", 0.4527, 0.7105, 0.7845], ["O", 0.6798, 0.885, 0.9599], ["O", 0.4868, 0.3251, 0.8233], ["O", 0.5358, 0.0193, 0.9582], ["O", 0.9475, 0.6055, 0.6796], ["O", 0.4719, 0.0826, 0.8345], ["Si", 0.8295, 0.7163, 0.9343], ["O", 0.0956, 0.9409, 0.7802], ["O", 0.4241, 0.1213, 0.7839], ["O", 0.7143, 0.2314, 0.7469], ["O", 0.748, 0.3042, 0.9254], ["O", 0.2293, 0.6741, 0.9085], ["O", 0.3695, 0.6595, 0.6364], ["Sc", 0.6146, 0.529, 0.8324], ["Si", 0.132, 0.8959, 0.9376], ["Si", 0.8557, 0.381, 0.7404], ["O", 0.7451, 0.0212, 0.7307], ["Si", 0.6075, 0.7031, 0.891], ["O", 0.2348, 0.1913, 0.752], ["Si", 0.8332, 0.9809, 0.6475], ["Si", 0.301, 0.6956, 0.7779], ["O", 0.2129, 0.0544, 0.9515], ["Si", 0.2757, 0.086, 0.6673], ["Sc", 0.5419, 0.8129, 0.6599]]}, "structure_after_r2scan": {"lattice_angstrom": [[9.567, 5.524, 0.0], [-9.567, 5.524, 0.0], [0.0, 0.0, 46.929]], "sites_fractional": [["Ga", 0.9984, 0.4974, 0.5975], ["Ga", 0.1634, 0.8247, 0.6001], ["Ga", 0.0002, 0.9964, 0.5973], ["Ga", 0.166, 0.3315, 0.5929], ["Ga", 0.3382, 0.6671, 0.5982], ["Ga", 0.3327, 0.162, 0.5988], ["Ga", 0.5022, 0.4969, 0.5988], ["Ga", 0.6703, 0.8323, 0.5937], ["Ga", 0.5039, 0.9997, 0.6003], ["Ga", 0.6676, 0.3347, 0.5977], ["Ga", 0.8317, 0.6641, 0.5977], ["Ga", 0.835, 0.1627, 0.5977], ["N", 0.1701, 0.6636, 0.5848], ["N", 0.3329, 0.9925, 0.586], ["N", 0.1654, 0.1644, 0.5842], ["N", 0.3351, 0.4981, 0.5851], ["N", 0.5014, 0.834, 0.5841], ["N", 0.4958, 0.3279, 0.584], ["N", 0.6658, 0.663, 0.583], ["N", 0.838, 0.9999, 0.582], ["N", 0.6687, 0.1665, 0.5854], ["N", 0.8354, 0.5003, 0.5833], ["N", 0.0017, 0.8308, 0.5848], ["N", 0.9997, 0.3315, 0.5839], ["Ga", 0.1673, 0.6669, 0.5431], ["Ga", 0.3334, 0.9982, 0.5437], ["Ga", 0.1665, 0.1652, 0.5422], ["Ga", 0.3352, 0.5012, 0.5424], ["Ga", 0.4998, 0.8343, 0.5426], ["Ga", 0.4993, 0.3325, 0.5429], ["Ga", 0.6669, 0.6657, 0.5421], ["Ga", 0.8345, 0.0006, 0.5416], ["Ga", 0.6664, 0.1665, 0.5433], ["Ga", 0.8333, 0.5002, 0.5424], ["Ga", 0.0002, 0.8325, 0.543], ["Ga", 0.9988, 0.3332, 0.542], ["N", 0.0, 0.5, 0.5289], ["N", 0.1667, 0.8333, 0.5289], ["N", 0.0, 0.0, 0.5289], ["N", 0.1667, 0.3333, 0.5289], ["N", 0.3333, 0.6667, 0.5289], ["N", 0.3333, 0.1667, 0.5289], ["N", 0.5, 0.5, 0.5289], ["N", 0.6667, 0.8333, 0.5289], ["N", 0.5, 0.0, 0.5289], ["N", 0.6667, 0.3333, 0.5289], ["N", 0.8333, 0.6667, 0.5289], ["N", 0.8333, 0.1667, 0.5289], ["Ga", 0.0, 0.5, 0.4872], ["Ga", 0.1667, 0.8333, 0.4872], ["Ga", 0.0, 0.0, 0.4872], ["Ga", 0.1667, 0.3333, 0.4872], ["Ga", 0.3333, 0.6667, 0.4872], ["Ga", 0.3333, 0.1667, 0.4872], ["Ga", 0.5, 0.5, 0.4872], ["Ga", 0.6667, 0.8333, 0.4872], ["Ga", 0.5, 0.0, 0.4872], ["Ga", 0.6667, 0.3333, 0.4872], ["Ga", 0.8333, 0.6667, 0.4872], ["Ga", 0.8333, 0.1667, 0.4872], ["N", 0.1667, 0.6667, 0.4736], ["N", 0.3333, 1.0, 0.4736], ["N", 0.1667, 0.1667, 0.4736], ["N", 0.3333, 0.5, 0.4736], ["N", 0.5, 0.8333, 0.4736], ["N", 0.5, 0.3333, 0.4736], ["N", 0.6667, 0.6667, 0.4736], ["N", 0.8333, 1.0, 0.4736], ["N", 0.6667, 0.1667, 0.4736], ["N", 0.8333, 0.5, 0.4736], ["N", 0.0, 0.8333, 0.4736], ["N", 1.0, 0.3333, 0.4736], ["Ga", 0.1667, 0.6667, 0.4318], ["Ga", 0.3333, 1.0, 0.4318], ["Ga", 0.1667, 0.1667, 0.4318], ["Ga", 0.3333, 0.5, 0.4318], ["Ga", 0.5, 0.8333, 0.4318], ["Ga", 0.5, 0.3333, 0.4318], ["Ga", 0.6667, 0.6667, 0.4318], ["Ga", 0.8333, 1.0, 0.4318], ["Ga", 0.6667, 0.1667, 0.4318], ["Ga", 0.8333, 0.5, 0.4318], ["Ga", 0.0, 0.8333, 0.4318], ["Ga", 1.0, 0.3333, 0.4318], ["N", 0.0, 0.5, 0.4182], ["N", 0.1667, 0.8333, 0.4182], ["N", 0.0, 0.0, 0.4182], ["N", 0.1667, 0.3333, 0.4182], ["N", 0.3333, 0.6667, 0.4182], ["N", 0.3333, 0.1667, 0.4182], ["N", 0.5, 0.5, 0.4182], ["N", 0.6667, 0.8333, 0.4182], ["N", 0.5, 0.0, 0.4182], ["N", 0.6667, 0.3333, 0.4182], ["N", 0.8333, 0.6667, 0.4182], ["N", 0.8333, 0.1667, 0.4182], ["Ga", 0.0, 0.5, 0.3765], ["Ga", 0.1667, 0.8333, 0.3765], ["Ga", 0.0, 0.0, 0.3765], ["Ga", 0.1667, 0.3333, 0.3765], ["Ga", 0.3333, 0.6667, 0.3765], ["Ga", 0.3333, 0.1667, 0.3765], ["Ga", 0.5, 0.5, 0.3765], ["Ga", 0.6667, 0.8333, 0.3765], ["Ga", 0.5, 0.0, 0.3765], ["Ga", 0.6667, 0.3333, 0.3765], ["Ga", 0.8333, 0.6667, 0.3765], ["Ga", 0.8333, 0.1667, 0.3765], ["N", 0.1667, 0.6667, 0.3629], ["N", 0.3333, 1.0, 0.3629], ["N", 0.1667, 0.1667, 0.3629], ["N", 0.3333, 0.5, 0.3629], ["N", 0.5, 0.8333, 0.3629], ["N", 0.5, 0.3333, 0.3629], ["N", 0.6667, 0.6667, 0.3629], ["N", 0.8333, 1.0, 0.3629], ["N", 0.6667, 0.1667, 0.3629], ["N", 0.8333, 0.5, 0.3629], ["N", 0.0, 0.8333, 0.3629], ["N", 1.0, 0.3333, 0.3629], ["H", 0.3333, 1.0, 0.3411], ["H", 0.1667, 0.1667, 0.3411], ["H", 0.3333, 0.5, 0.3411], ["H", 0.5, 0.8333, 0.3411], ["H", 0.6667, 0.6667, 0.3411], ["H", 0.6667, 0.1667, 0.3411], ["H", 0.8333, 0.5, 0.3411], ["H", 0.0, 0.8333, 0.3411], ["H", 1.0, 0.3333, 0.3411], ["Ga", 0.9988, 0.4995, 0.0004], ["Ga", 0.164, 0.8319, 0.0013], ["Ga", 0.994, 0.0044, 0.9993], ["Ga", 0.1728, 0.3328, 0.0014], ["Ga", 0.3353, 0.6725, 0.9966], ["Ga", 0.3218, 0.1605, 0.0008], ["Ga", 0.4939, 0.497, 0.0044], ["Ga", 0.668, 0.8377, 0.9968], ["Ga", 0.5041, 0.0045, 0.9973], ["Ga", 0.6649, 0.3433, 0.9999], ["Ga", 0.8334, 0.6768, 0.0011], ["Ga", 0.8355, 0.1689, 0.0011], ["N", 0.1667, 0.665, 0.013], ["N", 0.3366, 0.0018, 0.0123], ["N", 0.1641, 0.1634, 0.016], ["N", 0.3331, 0.5072, 0.0139], ["N", 0.5001, 0.8371, 0.0123], ["N", 0.4906, 0.328, 0.0138], ["N", 0.6585, 0.6666, 0.0137], ["N", 0.8288, 0.0005, 0.0142], ["N", 0.6688, 0.1762, 0.0128], ["N", 0.8343, 0.5079, 0.0135], ["N", 0.0025, 0.8417, 0.0146], ["N", 0.004, 0.3333, 0.0136], ["Ga", 0.1675, 0.6662, 0.0547], ["Ga", 0.3347, 0.0003, 0.0547], ["Ga", 0.166, 0.1654, 0.0562], ["Ga", 0.3326, 0.502, 0.0555], ["Ga", 0.5001, 0.8337, 0.0538], ["Ga", 0.4985, 0.3316, 0.0558], ["Ga", 0.6661, 0.6683, 0.0554], ["Ga", 0.8327, 0.9994, 0.0552], ["Ga", 0.6663, 0.1673, 0.0546], ["Ga", 0.8339, 0.5015, 0.0551], ["Ga", 0.0009, 0.8356, 0.0555], ["Ga", 0.0005, 0.3329, 0.0552], ["N", 0.0, 0.5, 0.069], ["N", 0.1667, 0.8333, 0.069], ["N", 0.0, 0.0, 0.069], ["N", 0.1667, 0.3333, 0.069], ["N", 0.3333, 0.6667, 0.069], ["N", 0.3333, 0.1667, 0.069], ["N", 0.5, 0.5, 0.069], ["N", 0.6667, 0.8333, 0.069], ["N", 0.5, 0.0, 0.069], ["N", 0.6667, 0.3333, 0.069], ["N", 0.8333, 0.6667, 0.069], ["N", 0.8333, 0.1667, 0.069], ["Ga", 0.0, 0.5, 0.1107], ["Ga", 0.1667, 0.8333, 0.1107], ["Ga", 0.0, 0.0, 0.1107], ["Ga", 0.1667, 0.3333, 0.1107], ["Ga", 0.3333, 0.6667, 0.1107], ["Ga", 0.3333, 0.1667, 0.1107], ["Ga", 0.5, 0.5, 0.1107], ["Ga", 0.6667, 0.8333, 0.1107], ["Ga", 0.5, 0.0, 0.1107], ["Ga", 0.6667, 0.3333, 0.1107], ["Ga", 0.8333, 0.6667, 0.1107], ["Ga", 0.8333, 0.1667, 0.1107], ["N", 0.1667, 0.6667, 0.1243], ["N", 0.3333, 1.0, 0.1243], ["N", 0.1667, 0.1667, 0.1243], ["N", 0.3333, 0.5, 0.1243], ["N", 0.5, 0.8333, 0.1243], ["N", 0.5, 0.3333, 0.1243], ["N", 0.6667, 0.6667, 0.1243], ["N", 0.8333, 1.0, 0.1243], ["N", 0.6667, 0.1667, 0.1243], ["N", 0.8333, 0.5, 0.1243], ["N", 0.0, 0.8333, 0.1243], ["N", 1.0, 0.3333, 0.1243], ["Ga", 0.1667, 0.6667, 0.166], ["Ga", 0.3333, 1.0, 0.166], ["Ga", 0.1667, 0.1667, 0.166], ["Ga", 0.3333, 0.5, 0.166], ["Ga", 0.5, 0.8333, 0.166], ["Ga", 0.5, 0.3333, 0.166], ["Ga", 0.6667, 0.6667, 0.166], ["Ga", 0.8333, 1.0, 0.166], ["Ga", 0.6667, 0.1667, 0.166], ["Ga", 0.8333, 0.5, 0.166], ["Ga", 0.0, 0.8333, 0.166], ["Ga", 1.0, 0.3333, 0.166], ["N", 0.0, 0.5, 0.1797], ["N", 0.1667, 0.8333, 0.1797], ["N", 0.0, 0.0, 0.1797], ["N", 0.1667, 0.3333, 0.1797], ["N", 0.3333, 0.6667, 0.1797], ["N", 0.3333, 0.1667, 0.1797], ["N", 0.5, 0.5, 0.1797], ["N", 0.6667, 0.8333, 0.1797], ["N", 0.5, 0.0, 0.1797], ["N", 0.6667, 0.3333, 0.1797], ["N", 0.8333, 0.6667, 0.1797], ["N", 0.8333, 0.1667, 0.1797], ["Ga", 0.0, 0.5, 0.2214], ["Ga", 0.1667, 0.8333, 0.2214], ["Ga", 0.0, 0.0, 0.2214], ["Ga", 0.1667, 0.3333, 0.2214], ["Ga", 0.3333, 0.6667, 0.2214], ["Ga", 0.3333, 0.1667, 0.2214], ["Ga", 0.5, 0.5, 0.2214], ["Ga", 0.6667, 0.8333, 0.2214], ["Ga", 0.5, 0.0, 0.2214], ["Ga", 0.6667, 0.3333, 0.2214], ["Ga", 0.8333, 0.6667, 0.2214], ["Ga", 0.8333, 0.1667, 0.2214], ["N", 0.1667, 0.6667, 0.235], ["N", 0.3333, 1.0, 0.235], ["N", 0.1667, 0.1667, 0.235], ["N", 0.3333, 0.5, 0.235], ["N", 0.5, 0.8333, 0.235], ["N", 0.5, 0.3333, 0.235], ["N", 0.6667, 0.6667, 0.235], ["N", 0.8333, 1.0, 0.235], ["N", 0.6667, 0.1667, 0.235], ["N", 0.8333, 0.5, 0.235], ["N", 0.0, 0.8333, 0.235], ["N", 1.0, 0.3333, 0.235], ["H", 0.3333, 1.0, 0.2567], ["H", 0.1667, 0.1667, 0.2567], ["H", 0.3333, 0.5, 0.2567], ["H", 0.5, 0.8333, 0.2567], ["H", 0.6667, 0.6667, 0.2567], ["H", 0.6667, 0.1667, 0.2567], ["H", 0.8333, 0.5, 0.2567], ["H", 0.0, 0.8333, 0.2567], ["H", 1.0, 0.3333, 0.2567], ["O", 0.6281, 0.7538, 0.7409], ["Si", 0.1904, 0.3075, 0.6867], ["O", 0.6262, 0.6474, 0.7949], ["O", 0.7194, 0.7079, 0.917], ["O", 0.7855, 0.3584, 0.8694], ["Si", 0.896, 0.3255, 0.9415], ["O", 0.0613, 0.7498, 0.8804], ["Si", 0.1609, 0.1885, 0.9493], ["O", 0.8498, 0.7519, 0.7009], ["O", 0.2546, 0.9446, 0.9138], ["Si", 0.2607, 0.3762, 0.7488], ["O", 0.7431, 0.8832, 0.8805], ["O", 0.3529, 0.6815, 0.9583], ["O", 0.0004, 0.4857, 0.6359], ["Si", 0.7296, 0.0206, 0.8793], ["Si", 0.8184, 0.5915, 0.7009], ["Si", 0.4324, 0.1984, 0.8171], ["O", 0.151, 0.8194, 0.9633], ["O", 0.9924, 0.3373, 0.8134], ["Si", 0.9936, 0.7027, 0.8477], ["O", 0.2575, 0.3292, 0.9676], ["O", 0.4125, 0.5057, 0.7576], ["O", 0.5223, 0.0081, 0.7507], ["Si", 0.3471, 0.6576, 0.9241], ["O", 0.584, 0.972, 0.863], ["O", 0.7818, 0.9536, 0.68], ["Sc", 0.8832, 0.1224, 0.8187], ["Si", 0.1633, 0.055, 0.7509], ["Si", 0.666, 0.3047, 0.8917], ["O", 0.1043, 0.7616, 0.6381], ["Si", 0.305, 0.5892, 0.6671], ["O", 0.6204, 0.4107, 0.9065], ["O", 0.2387, 0.4256, 0.6607], ["O", 0.849, 0.145, 0.8604], ["Sc", 0.8228, 0.9003, 0.724], ["O", 0.9637, 0.9642, 0.6371], ["O", 0.64, 0.409, 0.965], ["O", 0.6644, 0.3663, 0.6351], ["O", 0.5219, 0.9914, 0.6397], ["O", 0.8064, 0.6488, 0.6368], ["O", 0.4353, 0.1237, 0.6764], ["O", 0.5298, 0.5094, 0.6371], ["O", 0.6775, 0.499, 0.6826], ["O", 0.8646, 0.1404, 0.635], ["O", 0.8584, 0.6016, 0.9348], ["O", 0.2818, 0.0128, 0.7409], ["Si", 0.4823, 0.0361, 0.8624], ["Si", 0.1473, 0.357, 0.9037], ["Sc", 0.9745, 0.3984, 0.8547], ["O", 0.9958, 0.0389, 0.8218], ["O", 0.9628, 0.472, 0.7689], ["O", 0.2009, 0.5982, 0.795], ["Si", 0.3871, 0.016, 0.7658], ["O", 0.8185, 0.522, 0.7305], ["Sc", 0.9864, 0.8274, 0.6656], ["O", 0.0762, 0.8467, 0.8291], ["O", 0.7113, 0.0596, 0.9127], ["O", 0.5686, 0.6173, 0.8673], ["O", 0.94, 0.3787, 0.715], ["O", 0.7473, 0.0791, 0.7867], ["O", 0.0115, 0.1002, 0.9653], ["O", 0.9656, 0.4518, 0.963], ["Si", 0.2208, 0.8205, 0.8909], ["Si", 0.5393, 0.6567, 0.7695], ["O", 0.9958, 0.3256, 0.9178], ["O", 0.5319, 0.1526, 0.8885], ["Si", 0.5453, 0.0742, 0.6716], ["O", 0.1574, 0.2217, 0.916], ["O", 0.1883, 0.6298, 0.6755], ["O", 0.0312, 0.5826, 0.8401], ["O", 0.5025, 0.7361, 0.9101], ["Sc", 0.4697, 0.8065, 0.7271], ["O", 0.0187, 0.9974, 0.7332], ["Si", 0.7171, 0.4532, 0.9349], ["O", 0.2676, 0.1206, 0.826], ["Si", 0.6708, 0.0249, 0.946], ["O", 0.6975, 0.863, 0.6322], ["O", 0.3275, 0.9054, 0.8655], ["O", 0.5092, 0.9355, 0.6912], ["Si", 0.6958, 0.1039, 0.7569], ["O", 0.2328, 0.3994, 0.7156], ["O", 0.2831, 0.7184, 0.7416], ["Sc", 0.8587, 0.1976, 0.6969], ["O", 0.3164, 0.8764, 0.7859], ["O", 0.8291, 0.6446, 0.8455], ["O", 0.7018, 0.1903, 0.6764], ["O", 0.1348, 0.3689, 0.7676], ["O", 0.0289, 0.1965, 0.6831], ["Si", 0.1131, 0.9961, 0.8161], ["O", 0.8256, 0.7659, 0.9692], ["Si", 0.0713, 0.4448, 0.7872], ["Si", 0.0608, 0.6167, 0.6569], ["O", 0.4371, 0.6711, 0.6885], ["O", 0.1301, 0.3779, 0.8711], ["O", 0.0036, 0.8841, 0.9284], ["O", 0.2904, 0.2417, 0.6839], ["O", 0.8114, 0.1774, 0.9602], ["O", 0.274, 0.1174, 0.6346], ["O", 0.1576, 0.9661, 0.6801], ["O", 0.2746, 0.4911, 0.9187], ["Si", 0.6649, 0.5013, 0.6483], ["O", 0.4635, 0.7505, 0.7769], ["O", 0.6825, 0.9004, 0.9601], ["O", 0.5167, 0.3607, 0.8238], ["O", 0.5379, 0.0316, 0.9585], ["O", 0.9545, 0.6229, 0.6801], ["O", 0.5028, 0.1186, 0.8334], ["Si", 0.8538, 0.7485, 0.936], ["O", 0.1208, 0.9847, 0.7818], ["O", 0.4437, 0.1576, 0.7837], ["O", 0.7292, 0.2619, 0.7502], ["O", 0.7626, 0.3305, 0.9256], ["O", 0.2531, 0.7102, 0.9071], ["O", 0.3766, 0.6787, 0.6371], ["Sc", 0.6358, 0.5639, 0.833], ["Si", 0.1595, 0.929, 0.9403], ["Si", 0.8661, 0.4094, 0.7411], ["O", 0.764, 0.055, 0.7309], ["Si", 0.6266, 0.7281, 0.8923], ["O", 0.2486, 0.2255, 0.7515], ["Si", 0.8397, 0.9947, 0.6476], ["Si", 0.305, 0.7303, 0.7761], ["O", 0.2346, 0.089, 0.9559], ["Si", 0.2871, 0.1097, 0.6689], ["Sc", 0.551, 0.8312, 0.6617]]}, "definitions": "The barrier for holes is the channel's valence edge less the insulator's, and that for electrons is the insulator's conduction edge less the channel's. By our own rule, the glass's valence edge passes over one filled level for every 20 anions, which in oxides usually puts it 0.2 to 0.7 eV under the highest, and with nitrogen can put it further. Its conduction edge passes over up to as many empty levels that are spread over fewer than ten atoms.", "run_times": ["r²SCAN and HSE06 on the channel's crystal (4 atoms): 11 s on 16 vCPUs (Intel Xeon).", "melt, quench and vibrations of the glass with PET-MAD, 6 runs (116 atoms): 1,742 to 3,213 s each on 4 vCPUs (AMD EPYC, Intel Xeon).", "r²SCAN relaxation of the glass in the DFT code, 6 runs (116 atoms): 104 to 599 s each on 16 vCPUs (AMD EPYC, Intel Xeon).", "levels of the glass in the DFT code, once with HSE06 and twice with dielectric-dependent PBE0, 6 runs (116 atoms): 260 to 508 s each on 16 vCPUs (AMD EPYC, Intel Xeon).", "melt and quench of the insulator on the channel with PET-MAD, 10 runs (293 atoms): 1,412 to 2,044 s each on 16 vCPUs (AMD EPYC).", "r²SCAN relaxation of the stack in the DFT code, 10 runs (383 atoms): 265 to 794 s each on 16 vCPUs (AMD EPYC, Intel Xeon)."]}